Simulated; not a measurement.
{"formula": "Zn2GeO4", "space_group": "R-3", "property": "the gap in a hybrid made for molecules, with unscreened exchange at long range", "method": {"name": "a long-range corrected hybrid, starting from the crystal as relaxed in r²SCAN", "program": "dft", "settings": {"hybrid": "LC-wPBE"}, "run_in": "LC-ωPBE", "as_run": ["The DFT code calculated the crystal as relaxed in r²SCAN, with no atom moved, in LC-ωPBE, which has no exact exchange at short range and 100% at long range, on PBE."], "in_general": "CAM-B3LYP (Yanai et al., 2004) and LC-ωPBE (Vydrov and Scuseria, 2006) lack a crystal's screening. Spin–orbit coupling and zero-point motion are left out. Allowing for those, in our tests CAM-B3LYP's gaps were 1 to 3 eV too wide in semiconductors and main-group oxides, and LC-ωPBE's 4 to 5, reaching 5 and 7 with partly filled d shells. CAM-B3LYP was within about 1 eV in alkali halides and alkaline-earth fluorides. The DFT code gives the levels and the moments. Our own scripts find the band edges, taking levels between the k-mesh's points from a like hybrid of shorter range."}, "notes": ["The DFT code calculated the crystal as relaxed in r²SCAN, with no atom moved, in LC-ωPBE, which has no exact exchange at short range and 100% at long range, on PBE."], "structure": {"cell": {"a": 14.249, "c": 9.516}, "sites": [["Zn", "18f", 0.0215, 0.2117, 0.0843], ["Zn", "18f", 0.0243, 0.2152, 0.4172], ["Ge", "18f", 0.0196, 0.2143, 0.7498], ["O", "18f", 0.0027, 0.3279, 0.7485], ["O", "18f", 0.0842, 0.2088, 0.9037], ["O", "18f", 0.0877, 0.2106, 0.5976], ["O", "18f", 0.1015, 0.2142, 0.2501]], "relaxed_in": "r²SCAN", "starting_structure": "a measured one from the Crystallography Open Database"}, "values": {"band_gap_by_LC-ωPBE_in_eV": 9.56}, "notes_on_the_results": {"notes": ["Band gap (LC-ωPBE): 9.56 eV, direct, at Γ. r²SCAN's own gap is 2.73 eV, and direct."]}, "run_times": {"this_calculation": ["LC-ωPBE single point (42 atoms, 3×3×3 k-mesh): 2.8 min on 16 vCPUs (AMD EPYC).", "The DFT code, double-range-separated hybrid single point with band energies (42 atoms, 3×3×3 k-mesh, bands at 3 k-points): 2.4 min on 32 vCPUs (AMD EPYC).", "Together these used 2.0 vCPU-hours."]}}